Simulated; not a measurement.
{"formula": "ThRhSb", "space_group": "F-43m", "property": "Bader charges", "method": {"name": "r²SCAN+rVV10, with Bader's analysis of the density", "program": "our DFT code", "known_error": "In our tests on over 100 crystals, our DFT code's and VASP's mean charges of an element differed by 0.01 e in the median, and by about 0.3 e at most, in perchlorates, where our DFT code's match a calculation with all the electrons."}, "notes": ["A Bader charge is not an oxidation state: in a salt it's usually smaller, and in an alloy it also counts how the atoms share the space.", "Our own script averages the atoms' charges, and gives any maximum of the density on a bond between two like atoms of a non-metal or metalloid to those atoms.", "The values leave out spin–orbit coupling.", "The remaining notes are on the crystal's structure and ground state.", "Without spin–orbit coupling, a narrow gap in r²SCAN+rVV10 of a compound of Sb, Te, Hg or Tl can be too wide as well as too narrow."], "structure": {"cell": {"a": 6.679}, "sites": [["Th", "4a", 0, 0, 0], ["Rh", "4c", 0.25, 0.25, 0.25], ["Sb", "4b", 0.5, 0.5, 0.5]], "relaxed_in": "r²SCAN+rVV10", "starting_structure": "a calculated one from the Materials Project"}, "values": {"mean_charges_e": {"Th": 1.76, "Rh": -1.13, "Sb": -0.63}, "mean_basin_volumes_Å3": {"Th": 23.1, "Rh": 22.1, "Sb": 29.3}}, "ground_state": {"method": "r²SCAN+rVV10", "program": "our DFT code", "energy_above_hull_meV_per_atom": 0, "magnetic_order": "none"}, "run_times": {"this_property": ["Our DFT code, r²SCAN+rVV10 single point with Bader charges (3 atoms, 8×8×8 k-mesh): 6 s on 4 vCPUs (AMD EPYC)."]}}